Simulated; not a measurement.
{"formula": "CoSn3", "space_group": "I4_1/acd", "property": "Bader charges", "method": {"name": "r²SCAN, with Bader's analysis of the density", "program": "our DFT code", "known_error": "In our tests on over 100 crystals, our DFT code's and VASP's mean charges of an element differed by 0.01 e in the median, and by about 0.3 e at most, in perchlorates, where our DFT code's match a calculation with all the electrons."}, "notes": ["Sites are numbered by element in the order of the structure's list, and are given only where an element's atoms differ by 0.05 e or more.", "A Bader charge is not an oxidation state: in a salt it's usually smaller, and in an alloy it also counts how the atoms share the space.", "Our own script averages the atoms' charges, and gives any maximum of the density on a bond between two like atoms of a non-metal or metalloid to those atoms.", "Electrons between the atoms, as in an electride, count as an atom's unless the density has a maximum there.", "The values leave out spin–orbit coupling.", "The remaining notes are on the crystal's structure and ground state.", "r²SCAN puts the magnetic metals Cr, Fe and Co too low in energy beside many of their compounds, so one that has been made can seem unstable, most of all where that element is among its competing phases. r²SCAN puts grey tin, the reference for Sn, about 0.1 eV per atom too far below white tin, the metal (against the real difference in Mehl et al., arXiv:2010.07168). So a metal's formation energy can be about 0.1 eV too high for each Sn atom, as our fit to measured intermetallics also finds, with a wide scatter. That changes its energy above the hull only where elemental Sn is a competing phase.", "r²SCAN can give a metal moments that are too large, or that the real one lacks, and can choose the wrong order."], "values": {"mean_charges_e": {"Co": -0.37, "Sn": 0.12}, "charges_of_unlike_sites_e": {"Sn1": 0.19, "Sn2": 0.09}, "mean_basin_volumes_Å3": {"Co": 14.2, "Sn": 23.3}}, "structure": {"origin_choice": 2, "cell": {"a": 6.268, "c": 34.27}, "sites": [["Co", "16d", 0, 0.25, 0.3355], ["Sn", "16f", 0.162, 0.412, 0.125], ["Sn", "32g", 0.199, 0.0522, 0.0424]], "relaxed_in": "r²SCAN", "starting_structure": "a calculated one from the Materials Project"}, "ground_state": {"method": "r²SCAN", "program": "our DFT code", "energy_above_hull_meV_per_atom": 91, "magnetic_order": "antiferromagnetic"}, "run_times": {"this_property": ["Our DFT code, r²SCAN single point with Bader charges (32 atoms, 128 k-points, spin-polarised): 2.9 min on 16 vCPUs (AMD EPYC)."]}}